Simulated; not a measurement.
{"material": "amorphous Ge₃₉As₂₄Se₃₇", "family": "selector and phase-change alloys", "design": {"base": "As", "second": "Ge", "second_percent": 39, "third": "Se", "third_percent": 37, "fourth": null, "fourth_percent": 0}, "nominal_atomic_percent": {"As": 24.0, "Ge": 39.0, "Se": 37.0}, "method": "One cell of this glass, which learned potentials quenched from the melt and DFT then relaxed. One cell's values scatter about the glass's. The melts were cooled under a load, which was chosen to bring six trial glasses near their measured densities. So fast a quench leaves more disorder than a real glass has, and the composition may really crystallise or unmix. VASP then calculated the cells in r²SCAN+rVV10 at one k-point, without spin. A cell counts as relaxed if no force is over 0.15 eV/Å. A learned potential proposes how the ions follow a strain or a field, and directions in which it slides are pinned. That can leave one cell's modulus a fifth too high. The moduli are Voigt's averages, an upper bound. Neighbours are counted within 0.4 Å of the sum of their covalent radii but not across four-membered rings, and their means are over the atoms. The mean bond length averages each kind of bond's median. The formation energy is from the elements' crystals and molecules, whose runs had their own cutoff and k-meshes, with no correction. The electrons' responses are plain r²SCAN's. The spectrum is of independent electrons on a finer mesh, with the empty bands raised by HSE06's shift. Tauc's line is fitted where α is 100,000 to 400,000 per cm. The index is at 1550 nm, from that spectrum alone. The index leaves out the defects' absorption, below the Tauc gap or under 0.25 eV in r²SCAN. A nearly gapless cell's index can be a fifth from the others'.", "check_against_measurements": {"summary": "Against measurements on chalcogenide films and glasses, this method's mean error, and its root-mean-square error in a change, were: density 3% low and 4% (32 cases, and 1 with no value); Young's modulus 14% low and 20% (32 cases); index 7% high and 11% (18 cases); dielectric constant κ 4% high and 24% (8 cases, and 2 with no value); Tauc gap 22% low and 29% (27 cases). Over amorphous materials of all sorts, they were 1% high and 2% for 50 bond lengths, and 1% high and 13% for 53 coordination numbers. Between like materials the Tauc gap did no better than predicting no change. There were too few cases to judge dielectric constant κ. No formation energy or thermal conductivity was compared.", "properties": {"density": {"bar": "met", "least_change_taken_as_resolved": "10%"}, "Young's modulus": {"bar": "missed, with an error in a change of 20%, against a bar of 13% and 44% for predicting no change", "least_change_taken_as_resolved": "22%"}, "refractive index": {"bar": "missed, with an error in a change of 11%, against a bar of 3.5% and 22% for predicting no change", "least_change_taken_as_resolved": "13%"}, "mean bond length": {"bar": "missed, with an error in a change of 2.7% among films, against a bar of 2% and 22% for predicting no change", "least_change_taken_as_resolved": "4%"}, "mean coordination number": {"bar": "missed, with an error in a change of 13% (15% among films), against a bar of 10% and 69% for predicting no change", "least_change_taken_as_resolved": "17%"}}, "failed": {"Tauc gap, between like materials": "an error in a change of 29%, against a bar of 9% and 24% for predicting no change"}}, "atoms_in_the_cell": {"As": 24, "Ge": 39, "Se": 37}, "density_g_per_cm3": 4.712, "mean_coordination": 3.02, "mean_bond_length_angstrom": 2.461, "formation_energy_ev_per_atom": -0.053, "static_dielectric_constant": 18.423, "refractive_index": 3.871, "tauc_gap_ev": 0.678, "electronic_dielectric_constant": 12.107, "hse06_gap_between_levels_at_gamma_ev": 0.803, "failures": ["It gave no elastic constants. They came out unstable, which this method's noise can cause."], "structure_from_the_learned_potential": {"cubic_cell_side_angstrom": 13.849, "positions_angstrom": {"As": [[8.829, 3.53, 1.141], [10.888, 8.64, 2.153], [2.79, 10.961, 11.491], [7.599, 4.179, 3.165], [7.333, 7.587, 4.016], [3.661, 0.916, 10.924], [6.873, 13.676, 4.39], [7.391, 12.772, 0.678], [9.107, 5.878, 4.177], [10.739, 2.829, 2.579], [11.658, 5.099, 6.099], [10.243, 12.99, 4.887], [12.887, 3.747, 7.809], [7.734, 7.001, 0.491], [13.336, 7.81, 5.428], [2.294, 12.902, 9.951], [12.762, 5.308, 9.813], [6.306, 6.036, 2.265], [12.268, 11.687, 4.245], [10.853, 6.204, 2.461], [7.647, 0.757, 2.251], [8.183, 11.63, 4.579], [9.788, 5.648, 0.315], [5.766, 13.309, 10.622]], "Ge": [[4.668, 12.816, 3.469], [6.007, 6.783, 12.461], [8.919, 12.759, 7.918], [7.474, 10.977, 2.322], [8.346, 12.782, 10.383], [13.447, 2.094, 2.564], [3.783, 8.821, 6.531], [3.817, 3.575, 12.94], [13.496, 9.901, 10.691], [10.006, 0.486, 2.813], [0.267, 13.62, 11.144], [10.918, 3.029, 5.028], [1.951, 13.651, 0.431], [11.426, 12.408, 8.378], [0.787, 9.784, 6.095], [9.841, 5.022, 7.78], [9.136, 1.371, 8.187], [11.53, 9.293, 4.447], [5.918, 2.278, 7.673], [1.344, 11.403, 13.433], [1.63, 7.289, 4.239], [2.912, 1.987, 3.694], [3.126, 4.744, 9.409], [10.822, 3.002, 8.9], [4.005, 5.032, 1.173], [0.748, 7.845, 13.331], [3.947, 1.208, 5.929], [8.195, 10.537, 11.452], [1.877, 5.659, 2.356], [9.645, 12.578, 13.677], [3.032, 6.503, 6.148], [6.0, 4.742, 7.343], [2.761, 7.587, 11.8], [5.934, 12.04, 6.959], [8.444, 8.758, 2.156], [11.917, 8.646, 7.879], [3.75, 2.365, 8.926], [4.747, 12.033, 12.459], [5.679, 8.579, 10.624]], "Se": [[7.443, 2.318, 9.582], [10.836, 6.741, 9.272], [2.142, 9.712, 8.036], [6.083, 4.393, 12.365], [5.188, 11.45, 9.269], [0.721, 1.376, 12.925], [4.147, 7.499, 0.041], [12.565, 8.15, 12.135], [4.355, 13.642, 0.35], [13.277, 11.803, 6.467], [3.679, 12.548, 5.823], [12.607, 0.411, 9.421], [12.729, 1.434, 4.904], [1.137, 3.866, 3.806], [9.73, 0.205, 11.82], [13.057, 11.824, 12.393], [2.662, 9.548, 4.384], [2.084, 1.643, 7.421], [11.478, 3.694, 11.08], [5.205, 10.501, 2.741], [10.048, 9.024, 6.305], [8.792, 2.383, 5.997], [11.417, 13.185, 1.252], [8.092, 8.7, 10.029], [4.992, 6.164, 9.027], [9.913, 10.288, 13.09], [6.203, 10.125, 12.84], [7.864, 6.233, 7.232], [11.217, 10.39, 9.717], [4.572, 2.684, 2.214], [5.981, 9.566, 6.629], [1.574, 5.699, 7.831], [1.446, 0.101, 2.736], [0.097, 5.928, 0.8], [4.665, 5.034, 5.299], [2.201, 5.094, 11.596], [1.002, 9.673, 1.123]]}}, "structure_relaxed_by_dft": {"cubic_cell_side_angstrom": 13.858, "positions_angstrom": {"As": [[8.761, 3.44, 1.216], [11.028, 8.501, 2.153], [2.712, 11.322, 11.623], [7.557, 4.183, 3.222], [7.393, 7.572, 3.982], [3.699, 1.221, 11.151], [6.828, 13.505, 4.435], [7.462, 12.681, 0.717], [9.157, 5.834, 4.185], [10.8, 2.75, 2.5], [11.547, 5.012, 6.12], [10.354, 12.886, 4.848], [12.96, 3.618, 7.643], [7.764, 6.965, 0.472], [13.353, 7.737, 5.553], [2.168, 13.373, 10.292], [12.635, 4.97, 9.765], [6.291, 6.039, 2.264], [12.312, 11.499, 4.07], [10.882, 6.068, 2.419], [7.623, 0.642, 2.326], [8.275, 11.534, 4.636], [9.76, 5.527, 0.298], [5.797, 13.423, 10.705]], "Ge": [[4.603, 12.58, 3.521], [6.02, 6.803, 12.355], [8.599, 12.582, 7.834], [7.579, 10.88, 2.361], [8.256, 12.767, 10.368], [13.603, 2.009, 2.715], [3.755, 8.789, 6.636], [3.721, 3.712, 12.824], [13.591, 10.297, 10.6], [10.012, 0.418, 2.829], [0.067, 0.584, 11.426], [10.947, 2.992, 4.956], [2.028, 13.808, 0.773], [11.215, 12.171, 7.959], [0.756, 9.726, 6.277], [9.661, 4.641, 7.808], [9.111, 1.199, 7.978], [11.56, 9.139, 4.501], [5.91, 2.365, 7.807], [1.259, 11.699, 13.559], [1.555, 7.452, 4.127], [2.94, 2.383, 3.985], [3.079, 4.896, 9.319], [11.36, 2.024, 8.695], [3.906, 5.028, 1.125], [0.816, 8.084, 13.277], [4.177, 1.137, 5.942], [8.191, 10.553, 11.464], [1.792, 5.804, 2.247], [9.693, 12.556, 13.648], [2.934, 6.527, 6.0], [5.983, 4.807, 7.31], [2.829, 7.779, 11.791], [5.882, 11.969, 7.123], [8.583, 8.686, 2.112], [11.822, 8.319, 7.97], [3.762, 2.515, 9.038], [4.773, 12.176, 12.589], [5.631, 8.783, 10.544]], "Se": [[7.65, 2.398, 9.485], [10.685, 6.448, 9.316], [2.131, 9.677, 8.21], [6.063, 4.391, 12.318], [5.069, 11.536, 9.418], [1.007, 1.755, 13.564], [4.176, 7.495, 0.007], [12.753, 8.398, 11.924], [4.44, 13.77, 0.49], [13.351, 11.792, 6.275], [3.7, 12.475, 6.008], [12.688, 13.857, 8.899], [12.756, 1.403, 5.039], [1.01, 4.13, 3.813], [9.708, 0.192, 11.782], [13.091, 12.221, 12.362], [2.532, 9.734, 4.544], [2.265, 1.719, 7.388], [11.468, 3.15, 10.838], [5.331, 10.293, 2.787], [10.031, 8.953, 6.353], [8.813, 2.182, 5.766], [11.435, 13.165, 1.246], [8.065, 8.761, 9.97], [4.958, 6.296, 8.928], [9.973, 10.285, 13.009], [6.143, 10.137, 12.793], [7.867, 6.193, 7.092], [11.282, 10.321, 9.563], [4.487, 2.839, 2.206], [5.959, 9.501, 6.763], [1.48, 5.729, 7.712], [1.633, 0.235, 3.138], [0.093, 6.089, 0.595], [4.6, 5.023, 5.269], [2.151, 5.298, 11.494], [0.94, 9.831, 1.133]]}}, "run_times": ["melt and quench on a learned NEP in LAMMPS, and an anneal on PET-MAD-S 1.6, 6 runs (100 atoms): 1,616 to 1,730 s each on 4 vCPUs (AMD EPYC).", "r²SCAN+rVV10 relaxation in VASP, 6 runs (100 atoms): 776 to 1,259 s each on 16 vCPUs (AMD EPYC, Intel Xeon).", "r²SCAN response to a field in VASP, 4 runs (100 atoms): 1,705 to 5,195 s each on 16 vCPUs (AMD EPYC, Intel Xeon).", "r²SCAN+rVV10 force constants in VASP, 4 runs (100 atoms): 353 to 937 s each on 16 vCPUs (AMD EPYC, Intel Xeon).", "r²SCAN+rVV10 elastic constants in VASP, 5 runs (100 atoms): 860 to 1,208 s each on 16 vCPUs (AMD EPYC, Intel Xeon).", "HSE06 levels in VASP, 4 runs (100 atoms): 171 to 210 s each on 16 vCPUs (AMD EPYC).", "r²SCAN optical spectrum in VASP, 4 runs (100 atoms): 552 to 599 s each on 16 vCPUs (AMD EPYC).", "r²SCAN+rVV10 elastic constants in VASP, with no result: 1,540 s on 16 vCPUs (AMD EPYC)."]}